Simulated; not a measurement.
{"formula": "MgCd4Se5", "space_group": "R3m", "property": "surface energy and band edges", "of": {"face": "(0 1 -1 2)", "terminations": ["Se, with Cd at 0.37 Å, Se at 0.73 Å, Cd at 1.10 Å, Se at 1.46 Å, Cd at 1.83 Å, Se at 2.19 Å and Cd at 2.56 Å beneath it as cut", "Mg, with Se at 0.36 Å beneath it as cut"]}, "method": {"name": "r²SCAN+rVV10 on a slab", "program": "dft"}, "notes": ["The cut breaks 6.6 Cd–Se (2.64 Å) and 1.3 Mg–Se (2.59 Å) bonds per nm², for the two new faces together.", "The slab's two sides differ, so its energy and stress are their means, and any pair of numbers is in the order of the terminations.", "The slab is bare and stoichiometric. A learned potential (PET-OMat) chose its cut.", "The remaining notes are on the crystal's structure and ground state.", "The gap in r²SCAN+rVV10 is typically 20 to 30% too narrow, by our tests."], "caution": "Some of these results are doubtful; see the notes after them.", "values": {"mean_surface_energy_J_per_m2": null, "ionisation_energy_eV": null, "electron_affinity_eV": null}, "structure": {"cell": {"a": 4.292, "c": 52.504}, "sites": [["Mg", "3a", 0, 0, 0], ["Cd", "3a", 0, 0, 0.1998], ["Cd", "3a", 0, 0, 0.3982], ["Cd", "3a", 0, 0, 0.6005], ["Cd", "3a", 0, 0, 0.7991], ["Se", "3a", 0, 0, 0.1495], ["Se", "3a", 0, 0, 0.3478], ["Se", "3a", 0, 0, 0.5503], ["Se", "3a", 0, 0, 0.7488], ["Se", "3a", 0, 0, 0.9512]], "relaxed_in": "r²SCAN+rVV10", "starting_structure": "a calculated one from the Alexandria database", "slab": {"atoms": 50, "thickness_A": 18.4, "surface_cell": {"a": 4.29, "b": 17.68, "gamma": 90.0}}}, "ground_state": {"method": "r²SCAN+rVV10", "program": "dft", "energy_above_hull_meV_per_atom": 7, "magnetic_order": "none"}, "notes_on_the_results": {"notes": ["As cut, the slab seems to have an electric field inside, from a polar cut or from charge that passes between its sides, and it wasn't relaxed. Another termination of this face needn't have one. Such a field tilts a slab's levels, and makes its energy depend on its thickness. So its figures are unreliable, and none is given as a value."], "on_the_method": {"known_error": "None applies, since it gives no value."}}, "run_times": {"this_property": ["The learned potential PET-OMat, first guess at the structure, which DFT may not use (10 atoms): 8 s on 4 vCPUs (AMD EPYC).", "The learned potential PET-OMat, screening and relaxations of candidate slabs, 4 runs (at most 128 atoms): from 62 s (1 face) to 5.9 min (14 faces) on 16 vCPUs (AMD EPYC), summing to 11 min.", "r²SCAN+rVV10 relaxation in a fixed cell, 4 runs (cell with vacuum): from 43 s (50 atoms, 3 k-points, 5 steps) to 2.2 min (80 atoms, 4 k-points, 4 steps) on 16 vCPUs (AMD EPYC), summing to 5.8 min.", "r²SCAN+rVV10 single point, 19 runs: from 20 s (50 atoms, 2 k-points, cell with vacuum) to 11 min (100 atoms, 28 k-points, cell with vacuum) on 16 vCPUs (AMD EPYC), summing to 46 min.", "r²SCAN+rVV10 single point, 4 runs (10 atoms): from 26 s (72 k-points) to 42 s (70 k-points) on 4 vCPUs (AMD EPYC), summing to 2.1 min.", "r²SCAN+rVV10 single point with band energies, 2 runs (80 atoms, cell with vacuum): 4.9 min (5 k-points, bands at 15 k-points) and 5.5 min (6 k-points, bands at 17 k-points) on 16 vCPUs (AMD EPYC).", "r²SCAN+rVV10 single point with band energies, 2 runs (10 atoms, bands at 1 k-point): 12 s (25 k-points) and 15 s (64 k-points) on 4 vCPUs (AMD EPYC).", "HSE06 single point (10 atoms, 64 k-points): 36 s on 16 vCPUs (AMD EPYC).", "HSE06 single point, 2 runs (50 atoms, cell with vacuum): 40 min (2 k-points) and 71 min (3 k-points) on 16 vCPUs (AMD EPYC).", "Together these used 49 vCPU-hours.", "These runs were for 6 cuts of its faces together."]}}